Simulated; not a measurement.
{"formula": "LaMnAlGe2", "space_group": "I-4m2", "property": "orbital make-up of the electronic states", "method": {"name": "r²SCAN, with Löwdin's projections of the states", "program": "our DFT code", "known_error": "In our tests on 61 crystals, our DFT code and VASP agreed within 0.05 eV on a centre and 1 point on a share nine times in ten, but another choice of orbitals often changes a share by 10 to 60% of itself, and typically moves a centre by 0.1 eV, or by 0.3 for an early metal's d and 0.7 for a metal's p."}, "notes": ["Our DFT code projects the states on free atoms' orbitals, made orthogonal by Löwdin's method, and our own script averages over energy, so counts and shares are approximate.", "A shell's centre is the mean energy of the middle 80% of its filled states, over all its element's atoms, and its marks are the means around their 10% and 90% points. Its count includes its share of the bonds, so a formally empty shell has one too.", "Energies are from the Fermi level, and states are counted down to −12 eV, or −17 for La 5d, Al 3p, Ge 4s and Ge 4p. A shell may have gaps between its marks, so its centre is a mean and needn't be a level. Weight in a distant band can pull a mark far out, and the centre too.", "Densities of states are of both spins, and are converged to about 5%, except beside narrow peaks and in dips. Those at the Fermi level are averaged over about 0.1 eV, so beside a steep edge they take in its tail.", "The rest of the states lies in shells that aren't named, such as most elements' outer s, or in no orbital, as between the atoms. Most metals' empty p shells aren't projected on, so their neighbours' counts and shares take in part of that weight.", "The d shell of La is wide enough to take in part of the neighbours' states, so its weight in the filled states and at the Fermi level can be too high.", "The f shell of La is empty in the free atom, so its count is mixed in from other states, and its weight in the filled states and at the Fermi level depends much on the projection.", "The remaining notes are on the crystal's structure and ground state.", "r²SCAN can give a metal moments that are too large, or that the real one lacks, and can choose the wrong order."], "structure": {"cell": {"a": 4.149, "c": 11.517}, "sites": [["La", "2a", 0, 0, 0], ["Mn", "2c", 0, 0.5, 0.25], ["Al", "2d", 0, 0.5, 0.75], ["Ge", "4e", 0, 0, 0.3835]], "relaxed_in": "r²SCAN", "starting_structure": "a calculated one from the Alexandria database"}, "values": {"filled_shells": {"La 5d": {"electrons_per_atom": 2.3, "centre_eV": -2.67, "lower_mark_eV": -8.2, "upper_mark_eV": -0.4}, "La 4f": {"electrons_per_atom": 0.2, "centre_eV": -1.78, "lower_mark_eV": -5.4, "upper_mark_eV": -0.2}, "Mn 3d": {"electrons_per_atom": 5.6, "centre_eV": -3.18, "lower_mark_eV": -4.5, "upper_mark_eV": -1.2}, "Al 3p": {"electrons_per_atom": 2.1, "centre_eV": -4.51, "lower_mark_eV": -9.8, "upper_mark_eV": -1.3}, "Ge 4s": {"electrons_per_atom": 1.3, "centre_eV": -9.14, "lower_mark_eV": -10.7, "upper_mark_eV": -3.5}, "Ge 4p": {"electrons_per_atom": 3.0, "centre_eV": -3.4, "lower_mark_eV": -6.4, "upper_mark_eV": -1.2}}, "states_at_the_fermi_level_per_eV_per_atom": 0.17, "mean_states_per_eV_per_atom_in_ranges_from_the_fermi_level": {"−1.5 to 0 eV": 0.41, "−0.3 to 0 eV": 0.32, "0 to 0.3 eV": 0.16, "0 to 1.5 eV": 0.66}, "shares_at_the_fermi_level_percent": {"Ge 4p": 30, "La 5d": 28, "Mn 3d": 23, "La 4f": 7, "Al 3p": 4, "Ge 4s": 1, "the rest": 7}, "states_at_the_fermi_level_per_eV_per_atom_of_its_element": {"La 5d": 0.24, "La 4f": 0.059, "Mn 3d": 0.2, "Al 3p": 0.039, "Ge 4s": 0.006, "Ge 4p": 0.13}}, "ground_state": {"method": "r²SCAN", "program": "our DFT code", "energy_above_hull_meV_per_atom": 0, "magnetic_order": "antiferromagnetic"}, "notes_on_the_results": {"notes": ["Within 1.5 eV of the Fermi level the density of states, per eV and atom and averaged over about 0.1 eV, is highest (1.05) at +1.45 eV. Within 1.5 eV of the Fermi level it is lowest (0.14) at +0.05 eV."]}, "run_times": {"this_property": ["Our DFT code, r²SCAN single point with density of states (10 atoms, 243 k-points, 1,536-point k-mesh for the density of states, spin-polarised): 37 s on 16 vCPUs (AMD EPYC)."]}}